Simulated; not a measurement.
{"formula": "CsKTl2F4", "space_group": "P2/m", "property": "band gap", "method": {"name": "HSE06, without phonons or spin–orbit coupling, but for the values that name the coupling", "program": "dft", "known_error": "In our tests on ten halides of Tl or Pb, HSE06 without spin–orbit coupling missed the measured gap by 0.3 eV on average, either way."}, "notes": ["The change that spin–orbit coupling makes to the gap is from HSE06 made self-consistent with it.", "In our tests on five halides of Tl or Pb, HSE06's gap with the coupling was 0.4 to 1.0 eV narrower than the measured one.", "Coordinates of k are in the reciprocal axes of the conventional cell."], "structure": {"cell": {"a": 6.884, "b": 3.971, "c": 6.93, "beta": 109.28}, "sites": [["Cs", "1a", 0, 0, 0], ["K", "1e", 0.5, 0.5, 0], ["Tl", "1f", 0, 0.5, 0.5], ["Tl", "1g", 0.5, 0, 0.5], ["F", "2m", 0.2648, 0, 0.7533], ["F", "2n", 0.2689, 0.5, 0.2565]], "relaxed_in": "r²SCAN", "starting_structure": "a calculated one from the Alexandria database"}, "values": {"band_gap_eV": 4.05, "gap_type": "direct", "valence_top_at": "zone-boundary point k = (0.5, 0.5, 0)", "conduction_bottom_at": "zone-boundary point k = (0.5, 0.5, 0)", "least_direct_gap_eV": 4.05, "band_gap_with_spin_orbit_eV": 3.84, "least_direct_gap_with_spin_orbit_eV": 3.84}, "ground_state": {"method": "r²SCAN", "program": "dft", "energy_above_hull_meV_per_atom": 55, "band_gap_eV": 3.35, "band_gap_with_spin_orbit_eV": 3.13, "magnetic_order": "none"}, "run_times": {"this_property": ["HSE06 single point with band energies, 2 runs (8 atoms): 8 s (30 k-points, bands at 1 k-point) and 16 s (45 k-points, bands at 7 k-points) on 16 vCPUs (Intel Xeon).", "HSE06+SOC single point with band energies (8 atoms, 30 k-points, bands at 1 k-point): 46 s on 16 vCPUs (Intel Xeon).", "Together these used 19 vCPU-minutes."]}}